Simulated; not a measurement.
{"formula": "RuPS", "space_group": "P2_1/c", "property": "doping limits", "method": {"name": "r²SCAN supercells of the charged native defects, at one k-point, corrected for their size, and set against HSE06's band edges", "program": "VASP 6.6.1, with our DFT code for the band edges and the permittivity, and pydefect 0.10.1 for the correction", "known_error": "Where two crystals' limits differed by 0.75 eV or more, the one with the lower value had reached the higher measured carrier density in 26 of 26 p-type pairs, mostly against three oxides, and 36 of 47 n-type ones, and in wide gaps the limits can be too hopeful by 0.7 eV or more."}, "notes": ["A limit is the Fermi level at which the first of these native defects costs nothing, and says nothing of whether a dopant dissolves or is shallow."], "caution": "The crystal's structure or ground state is in some doubt; see the notes after the results.", "structure": {"cell": {"a": 5.747, "b": 5.772, "c": 5.812, "beta": 110.7}, "sites": [["Ru", "4e", 0.226, 0.0023, 0.2073], ["P", "4e", 0.3489, 0.1216, 0.6278], ["S", "4e", 0.1646, 0.6211, 0.309]], "relaxed_in": "r²SCAN", "starting_structure": "a calculated one from the Materials Project"}, "values": {"host_band_gap_eV": 1.24, "p_type_limit_above_valence_band_eV": 0.54, "n_type_limit_below_conduction_band_eV": 0.17, "growth_for_these_limits": "the best for each doping"}, "ground_state": {"method": "r²SCAN", "program": "our DFT code", "energy_above_hull_meV_per_atom": 92, "magnetic_order": "none"}, "notes_on_the_results": {"notes": ["The limits are from vacancies of Ru, P and S; the vacancy of a whole PS group; interstitial Ru, P and S; the antisites Ru on P, Ru on S, P on Ru, P on S, S on Ru and S on P. Net charges are in brackets, with any spin. The elements' usual charges are no guide here, so each is taken with its electrons paired at growing charges of both signs, up to one that is too great for it, and beyond 4 only as far as its ions' full charges lead. Unpaired electrons are tried where one of those states has a level for them. A listed state needn't be the defect's stable one anywhere in the gap, and at a high charge may include carriers that the host traps beside it. A defect that rebuilds its bonds in a way that wasn't calculated may cost less, which would make a limit too hopeful. No group was calculated as an interstitial. The supercell has 72 atoms, and its images lie 11.0 Å apart. There, at one mean-value k-point, away from Γ, VASP relaxed 208 defect structures with PBEsol, and then, with r²SCAN, each defect's best at each charge that it held. A relaxation stops, often at its first step in the second functional, once it is predicted to gain under 4 meV more in the first or 8 meV in the second, and that gain is counted. One that runs out of steps may have up to 50 meV left. The size correction (after Kumagai and Oba) uses a static permittivity of 22 to 25 by axis.", "Aligned by the mean electrostatic potential, HSE06's valence-band top lies 0.44 eV below r²SCAN's, and its conduction-band bottom 0.10 eV above r²SCAN's, whose gap is 0.69 eV with the supercell's settings. The chemical potentials are bounded by the crystal's competing phases, calculated in our DFT code with r²SCAN at 0 K. Any lower form of its own formula is ignored. These energies put the crystal 12 meV per atom above its competing phases of other formulas, which is within the functional's error, so it is taken as level with them, which narrows the chemical potentials' range or fixes them.", "p-type limit: 0.54 eV, counted from the valence-band top into the gap. With the Fermi level there, S on P (+) costs nothing. This is with chemical potentials, counted from the elements at 0 K, of −1.37 eV for Ru, −0.35 eV for P and −0.37 eV for S, in equilibrium with solid RuP₂ from the Materials Project, solid RuS₂ from the Materials Project and solid RuP₃ from the Materials Project.", "In that growth, with the Fermi level at the valence-band top, the formation energies, in the order in which the donors would pin it, are −0.54 eV for S on P (+), 1.93 eV for S on Ru (4+), 2.47 eV for interstitial P (5+), 1.56 eV for S on Ru (3+, spin 1/2), 1.73 eV for P on Ru (3+), 1.19 eV for S on Ru (2+), 1.90 eV for P on S (3+), 2.76 eV for interstitial P (4+, spin 1/2), 2.83 eV for the Ru vacancy (4+), 1.46 eV for P on S (2+, spin 1/2), 3.01 eV for the S vacancy (4+), 2.39 eV for the Ru vacancy (3+, spin 1/2), 3.30 eV for interstitial Ru (4+), 2.84 eV for interstitial P (3+), 3.12 eV for interstitial Ru (3+, spin 1/2), 3.14 eV for the S vacancy (3+, spin 1/2), 5.32 eV for interstitial S (5+, spin 1/2), 1.10 eV for P on Ru (+), 3.35 eV for interstitial S (3+, spin 1/2), 4.48 eV for interstitial S (4+, spin 1), 1.14 eV for P on S (+), 2.48 eV for the S vacancy (2+), 3.84 eV for Ru on P (3+), 2.74 eV for the Ru vacancy (2+, spin 1), 6.45 eV for Ru on S (4+), 3.29 eV for interstitial Ru (2+), 3.39 eV for interstitial P (2+, spin 1/2), 1.79 eV for S on Ru (+, spin 1/2), 3.65 eV for interstitial S (2+), 5.94 eV for Ru on S (3+, spin 1/2), 4.16 eV for Ru on P (2+, spin 1/2), 6.54 eV for the PS vacancy (3+), 4.61 eV for Ru on S (2+), 2.52 eV for the Ru vacancy (+, spin 1/2), 5.68 eV for the PS vacancy (2+, spin 1/2), 2.90 eV for the S vacancy (+, spin 1/2), 3.23 eV for the P vacancy (+), 3.81 eV for Ru on P (+, spin 1), 4.07 eV for interstitial Ru (+, spin 1/2), 4.09 eV for interstitial P (+), 4.70 eV for interstitial S (+, spin 1/2), 4.94 eV for Ru on S (+, spin 1/2) and 4.99 eV for the PS vacancy (+). Where a defect costs more at a greater charge, by these energies it never takes that charge with the Fermi level in the gap. S on P (+) has 1 S at 2.29 Å and 3 Ru at 2.38 Å, where P had 1 S at 2.23 Å and 3 Ru at 2.39 Å.", "n-type limit: 0.17 eV, counted from the conduction-band bottom into the gap. With the Fermi level there, P on S (−) costs nothing. By HSE06's edges that is too near the edge to tell whether n-type doping is hindered. This is in the same growth.", "In that growth, with the Fermi level at the conduction-band bottom, the formation energies, in the order in which the acceptors would pin it, are −0.17 eV for P on S (−), 3.73 eV for the Ru vacancy (4−), 3.00 eV for the P vacancy (3−), 3.12 eV for the Ru vacancy (3−, spin 1/2), 2.55 eV for the P vacancy (2−, spin 1/2), 2.72 eV for the Ru vacancy (2−), 5.59 eV for the PS vacancy (4−, spin 3/2), 3.06 eV for the S vacancy (2−), 6.20 eV for Ru on S (4−), 6.52 eV for Ru on P (4−, spin 1/2), 3.32 eV for S on Ru (2−), 5.24 eV for the PS vacancy (3−, spin 1), 5.57 eV for Ru on S (3−, spin 1/2), 6.01 eV for Ru on P (3−), 2.37 eV for P on Ru (−), 2.40 eV for the P vacancy (−), 4.97 eV for the PS vacancy (2−, spin 1/2), 5.04 eV for interstitial Ru (2−), 5.23 eV for Ru on S (2−, spin 1), 5.68 eV for interstitial S (2−), 2.85 eV for the Ru vacancy (−, spin 1/2), 5.74 eV for Ru on P (2−, spin 1/2), 3.03 eV for S on Ru (−, spin 1/2), 3.30 eV for the S vacancy (−, spin 1/2), 4.11 eV for Ru on P (−), 4.84 eV for the PS vacancy (−), 4.89 eV for interstitial Ru (−, spin 1/2), 4.93 eV for interstitial P (−), 5.06 eV for Ru on S (−, spin 1/2) and 5.90 eV for interstitial S (−, spin 1/2). Where a defect costs more at a greater charge, by these energies it never takes that charge with the Fermi level in the gap. P on S (−) has 1 P at 2.20 Å and 3 Ru at 2.34 Å, where S had 1 P at 2.23 Å and 3 Ru at 2.33 Å.", "The P vacancy (3+), the P vacancy (2+), P on Ru (2+), P on S (5+), P on S (4+), S on P (3+) and S on P (2+) are left out, since each doesn't hold that charge here, and takes electrons from the valence band or from distant atoms. The P vacancy (5−), the P vacancy (4−), the S vacancy (4−), the S vacancy (3−), interstitial Ru (4−), interstitial Ru (3−), interstitial P (3−), interstitial P (2−), interstitial S (4−), interstitial S (3−), P on Ru (3−), P on Ru (2−), P on Ru (4−), P on S (3−), P on S (2−), S on Ru (4−), S on Ru (3−), S on P (−), S on P (3−) and S on P (2−) are left out, since each doesn't hold that charge here, and gives electrons to the conduction band or to distant atoms. Whether a defect holds a charge was tested only in PBEsol or r²SCAN, so a state that is left out might be held with the Fermi level between r²SCAN's band edge and HSE06's. A hole or an electron in a wide orbital that is made of a band's own states is taken to move with that band's edge from r²SCAN to HSE06. The formation energies above include that change, which is 0.44 eV for the Ru vacancy (2+, spin 1), 0.89 eV for the Ru vacancy (4+), 0.44 eV for the Ru vacancy (3+, spin 1/2), 0.89 eV for the P vacancy (+), 0.89 eV for the S vacancy (4+), 0.89 eV for the S vacancy (3+, spin 1/2), 1.77 eV for the PS vacancy (3+), 0.89 eV for the PS vacancy (2+, spin 1/2), 0.44 eV for interstitial S (4+, spin 1), 0.10 eV for interstitial S (+, spin 1/2), 1.33 eV for interstitial S (5+, spin 1/2), 0.44 eV for Ru on P (2+, spin 1/2), 1.77 eV for Ru on S (4+), 1.33 eV for Ru on S (3+, spin 1/2), 0.89 eV for P on Ru (3+), 0.89 eV for P on S (+), 1.77 eV for P on S (3+), 1.33 eV for P on S (2+, spin 1/2), 0.89 eV for S on Ru (4+), 0.44 eV for S on Ru (3+, spin 1/2), 0.42 eV for the Ru vacancy (4−), 0.21 eV for the Ru vacancy (3−, spin 1/2), 0.21 eV for the P vacancy (3−), 0.10 eV for the P vacancy (2−, spin 1/2), 0.21 eV for the PS vacancy (3−, spin 1), 0.10 eV for the PS vacancy (2−, spin 1/2), 0.31 eV for the PS vacancy (4−, spin 3/2), 0.10 eV for interstitial S (−, spin 1/2), 0.10 eV for Ru on P (4−, spin 1/2), 0.42 eV for Ru on S (4−), 0.10 eV for Ru on S (3−, spin 1/2), 0.21 eV for P on Ru (−), 0.42 eV for S on Ru (2−) and 0.31 eV for S on Ru (−, spin 1/2).", "The remaining notes are on the crystal's structure and ground state.", "The crystal lies 92 meV per atom above another structure of this formula, one from our own calculations in space group P2_1/c too but with its atoms arranged differently.", "At its size, the gap in r²SCAN is typically 20 to 40% too narrow, by our tests, and can be under half the real one."]}, "run_times": {"this_property": ["Our DFT code, r²SCAN single point (12 atoms, 48 k-points): 8 s on 4 vCPUs (AMD EPYC).", "Our DFT code, HSE06 single point with band energies (12 atoms, 90 k-points, bands at 5 k-points): 2.1 min on 16 vCPUs (AMD EPYC).", "Our DFT code, r²SCAN single point with band energies (12 atoms, 96 k-points, bands at 4 k-points): 9 s on 4 vCPUs (AMD EPYC).", "Our DFT code, r²SCAN DFPT Γ-point phonons, permittivity and Born charges with their ground state (12 atoms, 150 k-points, further k-points of its own for the field's response): 54 s on 16 vCPUs (AMD EPYC).", "pydefect, finite-size charge corrections, 305 runs: 2 to 4 s each on 4 vCPUs, summing to 11 min.", "Its runs, timed or not, include those on the perfect crystal, and any on an element, but not those behind its hull of competing phases."]}}